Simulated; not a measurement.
{"formula": "Sr2SnSe5", "space_group": "P2_12_12", "property": "relaxed structure and ground state", "method": {"name": "r²SCAN+D3", "program": "dft", "in_general": "The crystal is relaxed with density functional theory in a plane-wave PAW code, using r²SCAN+D3, with spin. That is r²SCAN, a meta-GGA functional, with the D3(BJ) correction for dispersion forces. DFT starts from a learned potential's guess (PET-MAD or PET-OMat) where that lies near the starting structure, and from the starting structure too where the guess goes far. A few collinear magnetic orders are tried wherever a moment survives, and the relaxation keeps the starting symmetry unless such an order lowers it. All this is at 0 K, for perfectly ordered crystals, without zero-point energy, spin–orbit coupling or a Hubbard U. D3 adds an attraction between pairs of atoms, whose strength goes by their elements and their numbers of neighbours. It is used with Becke–Johnson damping and without its three-body term. D4 has one, but its pair terms differ too, since they depend on charges and have other fitted numbers. In the binding between layers, chains or molecules, that difference outweighed the triples in about half of 38 crystals that we compared. For some elements the pairs' strength can change abruptly with the number of neighbours, which put steps of up to 75 meV per atom in the energies of their measured crystals as we scaled the cells. Such steps turned up with Cr, Mn, Fe, Co, Ni, Ge, Mo, Tc, Ru, Pd, In, Sn, W, Re, Tl and Pb, though seldom with some of them."}, "notes": ["The dispersion term of r²SCAN+D3 can change abruptly with an atom's number of neighbours. As we scaled measured crystals' cells, this put steps of up to 6 meV per atom in the energies of some with Sn. We didn't check this crystal or its elements' references for such a step. One could make its cell and energy wrong."], "structure": {"cell": {"a": 12.103, "b": 16.561, "c": 8.604}, "sites": [["Sr", "4c", 0.1154, 0.1785, 0.2556], ["Sr", "4c", 0.1186, 0.1794, 0.7581], ["Sr", "4c", 0.246, 0.4305, 0.2426], ["Sr", "4c", 0.2484, 0.4292, 0.7401], ["Sn", "4c", 0.0529, 0.6051, 0.507], ["Sn", "4c", 0.09, 0.6719, 0.9855], ["Se", "2a", 0, 0, 0.3466], ["Se", "2a", 0, 0, 0.8399], ["Se", "2b", 0, 0.5, 0.2792], ["Se", "2b", 0, 0.5, 0.727], ["Se", "4c", 0.0574, 0.8904, 0.5116], ["Se", "4c", 0.061, 0.8917, 0.0103], ["Se", "4c", 0.1207, 0.3256, 0.9954], ["Se", "4c", 0.1313, 0.3185, 0.4949], ["Se", "4c", 0.1268, 0.7358, 0.718], ["Se", "4c", 0.1318, 0.7488, 0.2323], ["Se", "4c", 0.2418, 0.0727, 0.5136], ["Se", "4c", 0.2461, 0.5697, 0.9874]], "relaxed_in": "r²SCAN+D3", "starting_structure": "a measured one from the Crystallography Open Database", "before_relaxation": {"space_group": "P2_12_12", "cell": {"a": 12.057, "b": 16.583, "c": 8.639}, "sites": [["Sr", "4c", 0.1148, 0.1787, 0.2545], ["Sr", "4c", 0.1172, 0.1793, 0.7584], ["Sr", "4c", 0.2457, 0.4294, 0.2415], ["Sr", "4c", 0.247, 0.4291, 0.7404], ["Sn", "4c", 0.053, 0.6034, 0.5], ["Sn", "4c", 0.0927, 0.674, 0.9855], ["Se", "2a", 0, 0, 0.3489], ["Se", "2a", 0, 0, 0.8433], ["Se", "2b", 0, 0.5, 0.273], ["Se", "2b", 0, 0.5, 0.7204], ["Se", "4c", 0.0579, 0.8914, 0.5117], ["Se", "4c", 0.061, 0.8933, 0.0115], ["Se", "4c", 0.1179, 0.3254, 0.9945], ["Se", "4c", 0.1279, 0.3186, 0.495], ["Se", "4c", 0.1309, 0.7389, 0.723], ["Se", "4c", 0.1333, 0.7482, 0.2344], ["Se", "4c", 0.2424, 0.0731, 0.5132], ["Se", "4c", 0.2454, 0.5698, 0.9876]]}}, "values": {"volume_Å3_per_atom": 26.95, "density_g_per_cm3": 5.31, "formation_energy_eV_per_atom": -1.404, "band_gap_eV": 1.32, "least_direct_gap_eV": 1.38, "magnetic_order": "none"}, "measured": ["Measured at an unlisted temperature: a = 12.057 Å, b = 16.583 Å and c = 8.639 Å (Assoud et al., Chemistry of Materials, 2004; COD 4000404). The relaxed volume is 0.2% smaller. In the measured cell, the relaxed fractional coordinates put every atom within 0.09 Å of its measured place."], "notes_on_the_results": {"notes": ["Relaxed Sr₂SnSe₅: space group P2_12_12, 64 atoms in the primitive cell, 26.95 Å³ per atom, 5.31 g/cm³", "Neighbours: Sr1, Sr2 and Sr3 have 9 Se at 3.11 to 3.59 Å. Sr4 has 9 Se at 3.13 to 3.35 Å. Sn1 has 6 Se (5 at 2.55 to 2.96 and 1 at 3.49 Å). Sn2 has 4 Se at 2.53 to 2.57 Å [SnSe₄, with angles of 99 to 139°]. Se1 and Se2 have 2 Se at 2.41 to 2.43 Å (106 to 108° apart) and 4 Sr at 3.35 to 3.37 Å. Se3 and Se4 have 2 Sn at 2.65 to 2.70 Å (87 to 89° apart) and 2 Sr at 3.21 to 3.23 Å. Se5 and Se6 have 1 Se at 2.41 to 2.43 Å and 4 Sr at 3.21 to 3.29 Å. Se7, Se8, Se11 and Se12 have 1 Sn at 2.54 to 2.57 Å and 4 Sr at 3.11 to 3.31 Å. Se9 has 2 Sn at 2.57 and 2.96 Å (101° apart) and 3 Sr (1 at 3.27, 1 at 3.30 and 1 at 3.59 Å). Se10 has 2 Sn at 2.53 and 3.49 Å and 3 Sr (2 at 3.23 and 1 at 3.33 Å). The shortest Sn–Sn distance is 3.71 Å.", "Formation energy: −1.404 eV per atom, from fcc Sr (space group Fm-3m, ferromagnetic in r²SCAN+D3, unlike the real metal; the moments lower it by about 8 meV per atom), grey Sn (space group Fd-3m) and trigonal Se (space group P3_121).", "Magnetism: no moments survive from a start with parallel spins.", "Band gap (r²SCAN+D3): 1.32 eV, indirect, from the zone-boundary point k = (0, 0, 0.5) to Γ. The least direct gap is 1.38 eV, at Γ. Here k is in the reciprocal axes of the conventional cell."]}, "run_times": {"this_calculation": ["The learned potential PET-MAD, first guess at the structure, which DFT may not use (64 atoms): 13 s on 4 vCPUs (AMD EPYC).", "r²SCAN+D3 single point, 2 runs (64 atoms): 1.8 min (45 k-points) and 4.1 min (8 k-points, spin-polarised) on 16 vCPUs.", "r²SCAN+D3 relaxation (64 atoms, 8 k-points, 8 steps): 79 s on 16 vCPUs (AMD EPYC).", "r²SCAN+D3 single point with band energies, 2 runs (64 atoms, 8 k-points): 2.3 min (bands at 34 k-points) and 2.4 min (bands at 15 k-points) on 16 vCPUs.", "s-dftd3, D3 dispersion energies at several volumes (64 atoms): 1 s on 4 vCPUs (AMD EPYC).", "Together these used 3.2 vCPU-hours."]}}